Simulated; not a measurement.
{"formula": "BaMg(CO3)2", "space_group": "R-3c", "property": "point defect", "of": {"defect": "interstitial Mg"}, "method": {"name": "r²SCAN supercell at one k-point, searched from several starting structures in PBEsol, corrected for its size, and set against HSE06's band edges", "program": "VASP 6.6.1, with our DFT code for the band edges and the permittivity, and pydefect 0.10.1 for the correction"}, "notes": ["Charges from +2 to 0 were calculated, in a supercell of 80 atoms whose images lie 10.0 Å apart. There, at one mean-value k-point, away from Γ, VASP relaxed seven defect structures with PBEsol, and then, with r²SCAN, the best at each charge that the defect held. A relaxation stops, often at its first step in the second functional, once it is predicted to gain under 4 meV more in the first or 8 meV in the second, and that gain is counted. One that runs out of steps may have up to 50 meV left. The size correction (after Kumagai and Oba) uses a static permittivity of 8.6 to 13.8 by axis.", "Only its likeliest places were calculated, so a lower one may have been missed. Only the nearest neighbours are listed, so longer bonds may be left out. HSE06 often makes so wide a gap too narrow, by a few tenths of an eV or, in the widest, by over 2 eV, so levels may lie further from one edge or both than is given, and one just inside the true gap may be missed. The edges' error also passes into the formation energies of charged states, and of those with a shallow or localised carrier.", "The remaining notes are on the crystal's structure and ground state.", "The gap in r²SCAN is typically 20 to 30% too narrow, by our tests."], "caution": "Some of these results are doubtful; see the notes after them.", "structure": {"cell": {"a": 5.025, "c": 33.491}, "sites": [["Ba", "6a", 0, 0, 0.25], ["Mg", "6b", 0, 0, 0], ["C", "12c", 0, 0, 0.1306], ["O", "36f", 0.0418, 0.482, 0.2962]], "relaxed_in": "r²SCAN", "starting_structure": "a calculated one from the Materials Project"}, "values": {"host_band_gap_eV": 6.28, "stable_charges": [2, 1, 0], "further_charges_may_be_stable": true, "transition_levels": [{"charges": "+2/+1", "above_valence_band_eV": 3.69, "below_conduction_band_eV": 2.59}, {"charges": "+1/0", "above_valence_band_eV": 3.94, "below_conduction_band_eV": 2.34}], "formation_energy_with_fermi_level_at_valence_band_top_eV": {"+2": -2.11, "+1": 1.58, "0": 5.51}, "formation_energy_with_fermi_level_in_mid_gap_eV": 4.17, "growth_for_these_energies": {"favours_the_defect": "most", "chemical_potentials_from_elements_at_0_K_eV": {"Mg": -3.39}, "in_equilibrium_with": ["elemental C", "solid MgCO₃ from the Materials Project", "solid MgO from the Materials Project"]}, "opposite_growth": {"chemical_potentials_from_elements_at_0_K_eV": {"Mg": -5.86}, "in_equilibrium_with": ["O₂ gas at 1000 K and 1 bar", "solid MgCO₃ from the Materials Project", "solid CO₂ from the Materials Project"], "adds_to_formation_energy_eV": 2.47}, "unpaired_electrons": {"+2": 0, "+1": 1, "0": 0}, "capture_of_a_carrier": {"charge_before": 1, "captures": "hole", "zero_phonon_line_eV": 3.68, "relaxation_energy_eV": 2.99, "mean_phonon_energy_meV": null, "huang_rhys_factor": null, "classical_barrier_to_nonradiative_capture_eV": null, "emission_peak_if_radiative_eV": null, "emission_width_at_300_K_eV": null}}, "ground_state": {"method": "r²SCAN", "program": "our DFT code", "energy_above_hull_meV_per_atom": 1, "magnetic_order": "none"}, "notes_on_the_results": {"notes": ["Aligned by the mean electrostatic potential, HSE06's valence-band top lies 0.90 eV below r²SCAN's, and its conduction-band bottom 0.44 eV above r²SCAN's, whose gap is 4.94 eV with the supercell's settings. Unless it is said below, a deep level stays put while those edges move, so its depth changes by that edge's shift.", "At a charge of +2, it has 6 O at 2.04 to 2.23 Å and 1 C at 2.18 Å, and 2 O atoms have moved 0.6 to 0.8 Å off their sites. At a charge of +1, with one unpaired electron and 61% of the atoms' spin on one C, it has 6 O at 2.00 to 2.15 Å and 1 C at 2.17 Å. At a charge of 0, it has 6 O at 2.04 to 2.08 Å and 1 C at 2.25 Å.", "From its element at 0 K, whatever else that would form, it costs 3.39 eV less.", "At a charge of +1 the defect can capture a hole from the valence-band top, which frees 3.68 eV. The atoms then rearrange, by 30.6 amu^½ Å in mass-weighted distance, and give 2.99 eV to phonons, so the emission peaks at 0.70 eV. Of that relaxation, 0.50 eV is the correction for the cell's size, mostly for the ions' polarisation beyond it. The motion and its forces are only those within the cell. An atom moves by 1.5 Å or more, so that distance is too long if a like site lies nearer. By the forces that set off that motion, the phonons' mean energy is 82 meV, and so the Huang–Rhys factor is 37. That makes the band 1.16 eV wide at half its height in the cold, and 1.21 eV at 300 K. The two states' parabolas cross 0.04 eV up, which is the classical barrier to capture without light. Any error in HSE06's gap passes into these energies. One pair of parabolas doesn't describe so long a move, so the phonons' energy, the Huang–Rhys factor and the barrier can't be trusted. By these energies so much of what the capture frees goes to phonons that it would hardly give light, so its peak and width are only for information. The hole is taken from its band's edge, though by this method it first traps itself in this crystal, by 0.89 eV, which would lower the zero-phonon line by as much. In our tests in GaN, this method's emission peaks were 0.15 to 0.9 eV too low.", "No run was made at a negative charge, since the search stops where PBEsol shows no level of the defect's own for more electrons, so such a state isn't ruled out.", "O₂ is taken as no richer than at 1000 K and 1 bar, and all else is at 0 K. With the Fermi level less than 1.05 eV above the valence-band top its energy is below zero, so it would form until it had pushed the Fermi level back."], "on_the_method": {"known_error": "This sort of defect wasn't checked systematically, but donors' levels deeper than 0.1 eV were 0.4 eV from measured ones on average, and anion vacancies' 0.6 eV; formation energies were 0.5 eV off for Schottky and Frenkel pairs, nearly all in halides, and a like calculation of neutral oxygen vacancies was 0.8 eV off."}}, "run_times": {"this_property": ["Our DFT code, r²SCAN single point (20 atoms, 49 k-points): 8 s on 4 vCPUs (AMD EPYC).", "Our DFT code, HSE06 single point (20 atoms, 25 k-points): 23 s on 16 vCPUs (AMD EPYC).", "Our DFT code, r²SCAN single point with band energies (20 atoms, 100 k-points, bands at 4 k-points): 11 s on 4 vCPUs (AMD EPYC).", "Our DFT code, r²SCAN DFPT Γ-point phonons, permittivity and Born charges with their ground state (20 atoms, 49 k-points, further k-points of its own for the field's response): 29 s on 16 vCPUs (AMD EPYC).", "pydefect, finite-size charge corrections, 9 runs: 2 to 3 s each on 4 vCPUs, summing to 19 s.", "Its runs, timed or not, include those on the perfect crystal, and any on an element, but not those behind its hull of competing phases."]}}